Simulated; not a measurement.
{"formula": "Ce3ThO8", "space_group": "Pm-3m", "property": "spin–orbit splittings at the band edges", "method": {"name": "r²SCAN with spin–orbit coupling", "program": "dft", "known_error": "In our tests on 11 semiconductors with no atom heavier than tellurium, r²SCAN's split-off energies were typically 5% under the measured ones (in Carrier and Wei, arXiv:cond-mat/0403409), while its gaps are usually too narrow, and its spin splittings have had only one test against measurement (Sakano et al., arXiv:1205.3005)."}, "notes": ["The bands, and so the gap, were made self-consistent with spin–orbit coupling, with no atom moved.", "The crystal has an inversion, which with time reversal keeps every level twofold, so no band's spins are split.", "The remaining notes are on the crystal's structure and ground state.", "The gap in r²SCAN is typically 20 to 30% too narrow, by our tests.", "With spin–orbit coupling a gap in r²SCAN is usually too narrow, so it needn't be nearer the real one than the gap without."], "values": {"r²SCAN_gap_without_the_coupling_eV": 1.98, "r²SCAN_gap_with_the_coupling_eV": 1.8, "valence_top_at": "M", "conduction_bottom_at": "R", "valence_spin_splitting_meV": 0, "valence_spin_splitting_coefficient_α_eV_Å": 0, "conduction_spin_splitting_meV": 0, "conduction_spin_splitting_coefficient_α_eV_Å": 0}, "structure": {"cell": {"a": 5.481}, "sites": [["Ce", "3c", 0, 0.5, 0.5], ["Th", "1a", 0, 0, 0], ["O", "8g", 0.2523, 0.2523, 0.2523]], "relaxed_in": "r²SCAN", "starting_structure": "a calculated one from the Alexandria database"}, "ground_state": {"method": "r²SCAN", "program": "dft", "energy_above_hull_meV_per_atom": 7, "magnetic_order": "none"}, "notes_on_the_results": {"notes": ["Without the coupling, neither edge is a threefold level that lies clear of the other bands, so no split-off energy is given."]}, "run_times": {"this_property": ["r²SCAN+SOC single point with band energies (12 atoms, 54 k-points, with a search for the band edges over many further k-points): 9 s on 16 vCPUs (Intel Xeon)."]}}